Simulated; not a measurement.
{"material": "amorphous Zn₅₆Ga₂₄In₁₀Sn₁₀ oxide", "family": "amorphous oxide semiconductors", "design": {"base": "Zn", "second": "In", "second_percent": 10, "third": "Ga", "third_percent": 24, "fourth": "Sn", "fourth_percent": 10}, "nominal_atomic_percent": {"Ga": 10.57, "In": 4.41, "O": 55.95, "Sn": 4.41, "Zn": 24.67}, "method": "One cell of this glass, which learned potentials quenched from the melt and DFT then relaxed. One cell's values scatter about the glass's. Springs kept the hot anions from pairing. So fast a quench leaves more disorder than a real glass has, and the composition may really crystallise or unmix. VASP then calculated the cells in r²SCAN+rVV10 at one k-point, without spin. A cell counts as relaxed if no force is over 0.15 eV/Å. A learned potential proposes how the ions follow a strain or a field, and directions in which it slides are pinned. That can leave one cell's modulus a fifth too high. The moduli are Voigt's averages, an upper bound. Neighbours are counted within 1.32 times the cation's usual distance to its three nearest anions, and their means are over the cations. The mean bond length averages each kind of bond's median. The formation energy is from the elements' crystals and molecules, whose runs had their own cutoff and k-meshes, with no correction. The electrons' responses are plain r²SCAN's. ε∞ is from our DFT code, by perturbation theory on a 3×3×3 mesh, with the cells as VASP had relaxed them. The ions' part of κ is VASP's, with Born charges from a finite field at one k-point. The spectrum is VASP's, of independent electrons on a 3×3×3 mesh, with the empty bands raised by HSE06's shift. Tauc's line is fitted where α is 30,000 to 200,000 per cm, and no gap is given where it ends well below the cells' lowest transitions. The index is at 633 nm, from our DFT code's ε∞, with that spectrum's dispersion.", "check_against_measurements": {"summary": "Against measurements on dense films and bulk glasses of oxides and oxynitrides, this method's mean error, and its root-mean-square error in a change, were: density 1% low and 5% (45 cases); Young's modulus 18% low and 21% (29 cases); index 1% high and 3% (34 cases); dielectric constant κ 3% low and 37% (76 cases); Tauc gap 13% low and 23% (31 cases, and 1 with no value). Over amorphous materials of all sorts, they were 1% high and 2% for 50 bond lengths, and 1% high and 13% for 53 coordination numbers. No formation energy or thermal conductivity was compared. Those cases had ε∞ from VASP's finite field at one k-point, so the index and κ with our DFT code's ε∞ haven't been compared with measurements.", "properties": {"density": {"bar": "met", "least_change_taken_as_resolved": "12%"}, "Young's modulus": {"bar": "missed, with an error in a change of 21% (23% among films), against a bar of 11% and 64% for predicting no change", "least_change_taken_as_resolved": "26%"}, "refractive index": {"bar": "missed, with an error in a change of 4.1% among films, against a bar of 3.5% and 19% for predicting no change", "least_change_taken_as_resolved": "7%"}, "dielectric constant κ": {"bar": "missed, with an error in a change of 37% (45% among films), against a bar of 15% and 90% for predicting no change", "least_change_taken_as_resolved": "57%"}, "mean bond length": {"bar": "missed, with an error in a change of 2.7% among films, against a bar of 2% and 22% for predicting no change", "least_change_taken_as_resolved": "4%"}, "mean coordination number": {"bar": "missed, with an error in a change of 13% (15% among films), against a bar of 10% and 69% for predicting no change", "least_change_taken_as_resolved": "17%"}}}, "atoms_in_the_cell": {"Ga": 10, "In": 4, "O": 56, "Sn": 5, "Zn": 25}, "density_g_per_cm3": 5.974, "youngs_modulus_gpa": 120.327, "mean_coordination": 4.773, "mean_bond_length_angstrom": 2.014, "formation_energy_ev_per_atom": -1.724, "static_dielectric_constant": 14.371, "refractive_index": 2.1, "bulk_modulus_gpa": 111.993, "shear_modulus_gpa": 45.546, "electronic_dielectric_constant": 4.196, "hse06_gap_between_levels_at_gamma_ev": 2.586, "failures": [], "structure_from_the_learned_potential": {"cubic_cell_side_angstrom": 10.606, "positions_angstrom": {"Ga": [[3.176, 7.401, 8.397], [3.534, 4.518, 6.976], [8.829, 7.765, 2.035], [1.028, 5.648, 5.261], [9.011, 0.414, 3.657], [8.403, 2.507, 1.456], [1.809, 0.709, 5.62], [8.435, 2.699, 8.721], [5.532, 9.059, 7.834], [5.182, 0.677, 6.176]], "In": [[3.524, 1.541, 1.109], [5.182, 6.314, 5.253], [5.928, 5.12, 8.833], [0.367, 7.367, 10.543]], "O": [[3.768, 2.775, 7.558], [1.735, 4.998, 6.813], [8.649, 9.396, 4.431], [1.831, 9.679, 4.614], [5.043, 8.498, 0.985], [4.661, 8.088, 4.088], [4.639, 2.775, 2.496], [10.139, 6.545, 5.777], [1.055, 4.496, 3.739], [1.562, 3.952, 9.468], [0.079, 0.542, 2.892], [7.117, 7.076, 5.231], [1.198, 0.75, 7.584], [5.588, 2.156, 5.198], [6.373, 9.781, 6.084], [3.817, 5.65, 8.592], [1.89, 2.741, 1.562], [2.749, 1.516, 4.058], [9.913, 3.116, 2.307], [3.471, 0.045, 6.296], [8.95, 6.228, 2.975], [8.418, 1.342, 5.157], [10.369, 6.723, 8.638], [5.488, 10.512, 3.411], [6.625, 3.023, 8.286], [10.489, 5.328, 0.522], [3.145, 1.187, 9.624], [10.589, 8.393, 1.932], [3.64, 4.771, 4.934], [8.647, 7.451, 0.171], [9.492, 9.228, 7.573], [2.687, 10.224, 1.603], [8.581, 0.942, 8.215], [7.221, 8.592, 2.292], [3.68, 5.519, 1.556], [8.104, 4.247, 5.38], [7.858, 0.904, 2.218], [6.788, 8.345, 8.892], [7.876, 5.736, 8.322], [4.507, 7.717, 6.845], [5.56, 0.427, 7.98], [1.99, 6.969, 4.309], [2.432, 7.183, 10.224], [0.672, 9.427, 10.009], [4.745, 3.665, 10.297], [7.143, 3.528, 2.382], [8.469, 3.363, 10.435], [0.564, 2.084, 5.251], [5.444, 4.887, 6.756], [3.991, 9.01, 9.018], [6.48, 5.676, 0.24], [10.49, 1.326, 10.437], [5.77, 5.662, 3.148], [5.514, 1.042, 0.367], [1.971, 8.333, 7.326], [9.746, 3.46, 7.7]], "Sn": [[6.673, 8.844, 4.269], [5.03, 1.935, 9.161], [10.28, 0.093, 8.828], [5.468, 4.382, 1.527], [0.957, 2.367, 3.288]], "Zn": [[2.028, 2.385, 8.484], [4.815, 7.191, 2.32], [10.296, 5.06, 2.408], [3.489, 10.229, 3.446], [2.755, 5.437, 3.218], [2.754, 10.253, 8.212], [8.6, 5.415, 10.34], [2.876, 5.134, 10.345], [3.976, 2.987, 4.343], [6.62, 3.399, 6.273], [6.567, 7.703, 0.089], [9.465, 2.817, 5.887], [0.178, 7.846, 7.038], [6.149, 10.177, 1.471], [6.298, 1.779, 3.315], [8.378, 5.95, 6.368], [3.296, 8.9, 0.276], [0.322, 4.912, 8.238], [7.602, 5.111, 3.697], [3.041, 8.428, 5.616], [0.418, 3.218, 0.269], [0.642, 10.467, 1.126], [8.546, 7.658, 8.608], [8.328, 10.421, 6.442], [0.829, 8.417, 3.607]]}}, "structure_relaxed_by_dft": {"cubic_cell_side_angstrom": 10.596, "positions_angstrom": {"Ga": [[3.172, 7.391, 8.386], [3.538, 4.508, 6.965], [8.823, 7.77, 2.035], [1.024, 5.644, 5.257], [9.007, 0.407, 3.657], [8.406, 2.488, 1.442], [1.798, 0.703, 5.622], [8.421, 2.706, 8.709], [5.524, 9.057, 7.818], [5.175, 0.683, 6.162]], "In": [[3.526, 1.538, 1.112], [5.169, 6.308, 5.241], [5.929, 5.13, 8.815], [0.369, 7.368, 10.532]], "O": [[3.764, 2.76, 7.548], [1.734, 5.001, 6.816], [8.654, 9.372, 4.437], [1.82, 9.661, 4.62], [5.042, 8.501, 0.979], [4.649, 8.088, 4.076], [4.636, 2.769, 2.496], [10.121, 6.557, 5.755], [1.06, 4.482, 3.736], [1.556, 3.94, 9.458], [0.089, 0.54, 2.898], [7.104, 7.064, 5.221], [1.177, 0.75, 7.583], [5.588, 2.168, 5.187], [6.364, 9.765, 6.079], [3.823, 5.638, 8.588], [1.891, 2.733, 1.556], [2.743, 1.513, 4.054], [9.906, 3.111, 2.308], [3.464, 0.041, 6.305], [8.941, 6.225, 2.968], [8.396, 1.34, 5.154], [10.371, 6.728, 8.627], [5.494, 10.509, 3.427], [6.608, 3.034, 8.282], [10.488, 5.332, 0.518], [3.14, 1.183, 9.62], [10.592, 8.396, 1.923], [3.632, 4.767, 4.931], [8.641, 7.467, 0.166], [9.475, 9.223, 7.576], [2.692, 10.214, 1.612], [8.553, 0.939, 8.221], [7.211, 8.593, 2.297], [3.679, 5.518, 1.551], [8.112, 4.243, 5.366], [7.853, 0.883, 2.207], [6.766, 8.299, 8.871], [7.883, 5.72, 8.318], [4.502, 7.696, 6.829], [5.572, 0.435, 7.972], [1.991, 6.961, 4.293], [2.428, 7.174, 10.217], [0.69, 9.428, 9.994], [4.732, 3.659, 10.292], [7.143, 3.52, 2.372], [8.461, 3.373, 10.424], [0.553, 2.08, 5.247], [5.453, 4.887, 6.74], [3.989, 9.004, 9.007], [6.48, 5.668, 0.238], [10.43, 1.318, 10.458], [5.76, 5.651, 3.148], [5.525, 1.05, 0.365], [1.97, 8.332, 7.312], [9.744, 3.457, 7.693]], "Sn": [[6.67, 8.836, 4.27], [5.024, 1.934, 9.151], [10.256, 0.099, 8.833], [5.463, 4.373, 1.523], [0.961, 2.366, 3.285]], "Zn": [[2.024, 2.381, 8.468], [4.804, 7.184, 2.303], [10.291, 5.055, 2.405], [3.495, 10.201, 3.452], [2.752, 5.425, 3.205], [2.732, 10.236, 8.212], [8.593, 5.411, 10.338], [2.875, 5.117, 10.332], [3.969, 2.981, 4.341], [6.629, 3.398, 6.262], [6.556, 7.693, 0.089], [9.459, 2.817, 5.88], [0.176, 7.851, 7.023], [6.152, 10.177, 1.475], [6.304, 1.791, 3.313], [8.371, 5.947, 6.359], [3.289, 8.896, 0.273], [0.32, 4.915, 8.237], [7.595, 5.098, 3.685], [3.043, 8.416, 5.603], [0.415, 3.211, 0.273], [0.643, 10.449, 1.138], [8.541, 7.65, 8.602], [8.313, 10.415, 6.449], [0.814, 8.406, 3.616]]}}, "run_times": ["r²SCAN response to a field in our DFT code, 4 runs (98 to 102 atoms): 27 to 31 s each on one H100."]}